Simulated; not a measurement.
{"formula": "C12H14N2O3S3", "space_group": "P-1", "property": "Bader charges", "method": {"name": "r²SCAN+rVV10, with Bader's analysis of the density", "program": "our DFT code", "known_error": "In our tests on over 100 crystals, our DFT code's and VASP's mean charges of an element differed by 0.01 e in the median, and by about 0.3 e at most, in perchlorates, where our DFT code's match a calculation with all the electrons."}, "notes": ["Sites are numbered by element in the order of the structure's list, and are given only where an element's atoms differ by 0.05 e or more.", "A Bader charge is not an oxidation state: in a salt it's usually smaller, and in an alloy it also counts how the atoms share the space.", "Our own script averages the atoms' charges, and gives any maximum of the density on a bond between two like atoms of a non-metal or metalloid to those atoms.", "The remaining notes are on the crystal's structure and ground state.", "In a crystal of molecules, the gap in r²SCAN+rVV10 was typically 35 to 45% narrower than by G₀W₀ in our tests."], "values": {"mean_charges_e": {"C": 0.19, "H": 0.05, "O": -1.32, "N": -1.3, "S": 1.19}, "charges_of_unlike_sites_e": {"C1": -0.2, "C2": 0.02, "C3": 0.04, "C4": 0.05, "C5": 1.16, "C6": 0.05, "C7": -0.23, "C8": 0.04, "C9": 0.43, "C10": 1.02, "C11": -0.14, "C12": 0.02, "H1": 0.11, "H2": 0.0, "H3": 0.03, "H4": 0.06, "H5": 0.12, "H6": 0.02, "H7": 0.12, "H8": 0.01, "H9": 0.03, "H10": 0.08, "H11": 0.03, "H12": 0.07, "H13": 0.03, "H14": 0.0, "O1": -1.22, "O2": -1.38, "O3": -1.36, "S1": 0.23, "S2": 0.17, "S3": 3.18}, "mean_basin_volumes_Å3": {"C": 8.6, "H": 6.3, "O": 17.3, "N": 15.1, "S": 18.3}}, "structure": {"cell": {"a": 7.255, "b": 9.469, "c": 10.527, "alpha": 73.58, "beta": 72.06, "gamma": 89.95}, "sites": [["C", "2i", 0.1472, 0.4406, 0.1351], ["C", "2i", 0.1856, 0.8638, 0.8606], ["C", "2i", 0.2253, 0.0086, 0.6113], ["C", "2i", 0.2311, 0.1447, 0.6563], ["C", "2i", 0.2361, 0.3612, 0.4373], ["C", "2i", 0.237, 0.2944, 0.5737], ["C", "2i", 0.2376, 0.1373, 0.7862], ["C", "2i", 0.2449, -0.0006, 0.8957], ["C", "2i", 0.2482, 0.3985, 0.6452], ["C", "2i", 0.2511, 0.5905, 0.4627], ["C", "2i", 0.2565, 0.8053, 0.2212], ["C", "2i", 0.2886, 0.8781, 0.7069], ["H", "2i", 0.0037, 0.3794, 0.1827], ["H", "2i", 0.0277, 0.8539, 0.8817], ["H", "2i", 0.0778, 0.9824, 0.6113], ["H", "2i", 0.1208, 0.7554, 0.2221], ["H", "2i", 0.1524, 0.5372, 0.1705], ["H", "2i", 0.1524, 0.0018, 0.9988], ["H", "2i", 0.1948, 0.4698, 0.0214], ["H", "2i", 0.2217, 0.7643, 0.9277], ["H", "2i", 0.2645, 0.7762, 0.6826], ["H", "2i", 0.2662, 0.9246, 0.175], ["H", "2i", 0.3189, 0.0299, 0.5033], ["H", "2i", 0.3808, 0.7594, 0.1628], ["H", "2i", 0.3935, 0.993, 0.9013], ["H", "2i", 0.4456, 0.8959, 0.6864], ["O", "2i", 0.2241, 0.2701, 0.3583], ["O", "2i", 0.3051, 0.1904, 0.1529], ["O", "2i", 0.5015, 0.4065, 0.1491], ["N", "2i", 0.2406, 0.5047, 0.3826], ["N", "2i", 0.2555, 0.5443, 0.5935], ["S", "2i", 0.2517, 0.3103, 0.8124], ["S", "2i", 0.2588, 0.7822, 0.3957], ["S", "2i", 0.3168, 0.3254, 0.1872]], "relaxed_in": "r²SCAN+rVV10", "starting_structure": "a measured one from the Crystallography Open Database"}, "ground_state": {"method": "r²SCAN+rVV10", "program": "our DFT code", "energy_above_hull_meV_per_atom": 206, "magnetic_order": "none"}, "run_times": {"this_property": ["Our DFT code, r²SCAN+rVV10 single point with Bader charges (68 atoms, 60 k-points): 75 s on 16 vCPUs (Intel Xeon)."]}}